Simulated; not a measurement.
{"formula": "TiTaO4", "space_group": "I4_1md", "property": "quasiparticle band gap", "method": {"name": "G₀W₀ from r²SCAN, without phonons or spin–orbit coupling", "program": "VASP 6.6.1", "known_error": "In our tests on 16 magnetic insulators of 3d metals, G₀W₀ from r²SCAN missed the measured gap, mostly an optical one, by 0.35 eV on average and by 1.1 at worst, and was usually too narrow, but in one more, which r²SCAN leaves nearly without a gap, it was 2.3 eV too narrow."}, "notes": ["The remaining notes are on the crystal's structure and ground state.", "r²SCAN+U can choose the wrong magnetic order, or give one to a crystal that really has none.", "A U can give moments to a compound with one d electron that really has none, as it does the metal SrVO₃, and VO₂, whose ions really pair."], "structure": {"cell": {"a": 6.654, "c": 6.193}, "sites": [["Ti", "4a", 0, 0, 0], ["Ta", "4a", 0, 0, 0.4888], ["O", "8b", 0, 0.198, 0.7374], ["O", "8b", 0, 0.2017, 0.2633]], "relaxed_in": "r²SCAN+U (U = 1.4 eV on Ti)", "starting_structure": "a calculated one from the Materials Project"}, "values": {"band_gap_eV": null}, "ground_state": {"method": "r²SCAN+U", "program": "our DFT code", "energy_above_hull_meV_per_atom": 0, "band_gap_eV": 1.26, "band_gap_with_spin_orbit_eV": 1.22, "magnetic_order": "antiferromagnetic"}, "notes_on_the_results": {"notes": ["G₀W₀ gives no result, since VASP's run in r²SCAN ended with no gap, and so would screen the crystal as a metal."]}, "run_times": {"this_property": ["VASP, G₀W₀@r²SCAN quasiparticle energies with ground states in r²SCAN+U and r²SCAN (24 atoms, 3 k-points, 720 bands, 100 eV screening cutoff, spin-polarised): 6.3 min on 16 vCPUs (Intel Xeon).", "VASP, ground state for G₀W₀, unfinished (24 atoms, 2×2×2 k-mesh): 9.6 min on 16 vCPUs (AMD EPYC).", "Together these used 4.2 vCPU-hours."]}}